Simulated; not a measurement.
{"formula": "Rh2PdZn4", "space_group": "I4/mmm", "property": "optical response and colour of a metal", "method": {"name": "r²SCAN", "program": "dft", "known_error": "In our tests on 21 metals, its reflectance near 633 nm missed the measured one by 4 percentage points in the median, but by 19 to 28 in copper, TiN and AuAl₂, and in an earlier test by 38 in VN."}, "notes": ["The spectrum is that of independent particles, without local fields or spin–orbit coupling. The free electrons' damping isn't calculated, but taken as 0.1 eV. The transitions between bands are smeared by 0.1 eV, and their lifetimes, which would smooth peaks and dips, are left out.", "A reflectance is a flat surface's at normal incidence, and the colour is that of its mirror reflection in daylight. They and ε are means over polarisations. The film is free-standing and has that mean ε, and the sunlight is AM1.5G. The sphere is far smaller than the wavelength, and a value for a range is a mean over photon energy.", "The lowest plasmon is taken as the first energy at which ε₁ rises through zero with an ε₂ under 2, or under 5 if that zero is sharp. The strongest peak of energy loss can lie far higher. Over 8 eV ε₁ often grazes zero, so the plasmon can be many eV wide, and another zero could have counted. Its energy hasn't been tested against measurement."], "structure": {"cell": {"a": 5.895, "c": 5.985}, "sites": [["Rh", "4c", 0, 0.5, 0], ["Pd", "2a", 0, 0, 0], ["Zn", "8f", 0.25, 0.25, 0.25]], "relaxed_in": "r²SCAN", "starting_structure": "a calculated one from the Alexandria database"}, "values": {"unscreened_plasma_energy_of_free_electrons_eV": 4.26, "least_unscreened_plasma_energy_over_polarisations_eV": 3.65, "polarisation_of_plasmon_and_onset": "across c", "lowest_plasmon_eV": 12.87, "interband_onset_eV": null, "reflectance_percent": {"450 nm": 53, "550 nm": 57, "633 nm": 57, "650 nm": 57}, "permittivity_at_633_nm": {"ε1": -1.9, "ε2": 21}, "interband_ε2": {"0.5 eV": 28, "0.75 eV": 28, "1 eV": 30, "1.25 eV": 28, "1.5 eV": 27, "2 eV": 20, "3 eV": 12, "5 eV": 5.7}, "plasmonic_quality_−ε1/ε2_at_633_nm": 0.09, "colour_CIELAB": {"L*": 80, "a*": -1, "b*": 4, "C*": 4}, "sunlight_absorbed_by_an_opaque_piece_percent": 42, "daylight_through_a_10_nm_film_percent": 24, "width_of_hyperbolic_range_eV": 0.0, "absorption_of_a_small_sphere_in_water_um2_per_um3": {"400 to 700 nm": 19, "700 to 1350 nm": 4.6}, "mean_interband_ε2_from_800_to_2500_nm": 29}, "ground_state": {"method": "r²SCAN", "program": "dft", "energy_above_hull_meV_per_atom": 32, "magnetic_order": "none"}, "notes_on_the_results": {"notes": ["The free electrons' plasma energy is 4.26 eV (4.5 across c and 3.6 along c). The plasmon is given for light polarised across c, where the crystal conducts best. That polarisation's ε₁ first rises through zero at 0.86 eV, but with an ε₂ of 35 that is too damped to count as a plasmon. The lowest zero that is sharp, or has little loss, is the plasmon at 12.87 eV.", "Up to 8 eV, the mean ε₂ of the transitions between bands has a local peak of 32 at 0.6 eV. For light polarised across c, the ε₂ of the transitions between bands is already over 1 at 0.3 eV, the lowest energy that is looked at, so no onset is given. A clear window, in which it stays under 1 just above the plasmon, is looked for only where the plasmon lies under 5 eV.", "At 633 nm, by axis, ε is −5.0 + 18i across c and 4.4 + 25i along c. Depending on the polarisation, it reflects 58% across c and 55% along c, a contrast of 3 points.", "Between 0.5 and 5 eV, a small sphere of it in water absorbs with its most prominent peak at 4.48 eV, where its cross-section for each volume is 68 μm² per μm³ and ε is −1.2 + 4.6i for the polarisation that absorbs most. The sphere's plasmon needs ε₁ near −3.5 and a small ε₂.", "From 1.08 eV to 2.67 eV, ε₁ is negative for one polarisation and positive for another, and that is the widest of several such stretches. But to count as hyperbolic it has to be larger in size than ε₂ in both, and no such range is 0.05 eV wide. Within that stretch it comes nearest at 1.64 eV, where ε is −9.3 + 23i across c and 15 + 26i along c."]}, "run_times": {"this_property": ["r²SCAN single point with independent-particle optics (7 atoms, 576 k-points, 288-point k-mesh for the optics, 99 bands, k·p interpolation between the k-points): 59 s on 4 vCPUs (AMD EPYC)."]}}